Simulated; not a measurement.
{"formula": "BiSbO3", "space_group": "Pnnm", "property": "one free layer's structure and bands, and the energy to peel it off the crystal", "method": {"name": "r²SCAN+rVV10, with HSE06 for the gap that is marked so", "program": "dft", "known_error": "In our tests its exfoliation energies lay within the wide scatter of measurements for three crystals and 35% under the one measurement for a fourth, the gaps of 11 monolayers were on average a fifth narrower than tunnelling spectra give on a substrate (which itself narrows them), and the ionisation energies of three dichalcogenides were within 0.15 eV of the usual values on a substrate, so that with the narrow gaps their affinities came out 0.4 to 0.6 eV too large, while wide-gap BN's ionisation energy was 1.5 eV too small. Those tests were all without HSE06."}, "notes": ["Here k is in the reciprocal vectors of the layer's cell.", "The layer's other figures leave out spin–orbit coupling.", "The shortest contact between the crystal's layers is O–O.", "The layer was relaxed with about 14 Å of vacuum between its images, keeping its symmetry, and wasn't tested for distortions or unstable vibrations. Its cell is converged to about 0.3% by its stress, with any steps made between relaxations in fixed cells.", "The space group and the ground state are the bulk crystal's, as are the sizes of the errors in the later notes, though their warnings about the method hold for the layer too.", "The remaining notes are on the crystal's structure and ground state.", "Without spin–orbit coupling, a wide gap in r²SCAN+rVV10 of an oxide of Bi is typically within about 10% of the measured edge of absorption.", "With spin–orbit coupling a gap in r²SCAN+rVV10 is usually too narrow, so it needn't be nearer the real one than the gap without."], "caution": "Some of these results are doubtful; see the notes after them.", "values": {"exfoliation_energy_meV_per_Å2": 23.1, "exfoliation_energy_meV_per_atom": 57, "layer_band_gap_eV": 3.82, "layer_gap_is_direct": true, "layer_valence_top_at": "a point near k = (0.36, 0.44)", "layer_conduction_bottom_at": "a point near k = (0.36, 0.44)", "layer_band_gap_hse06_eV": 4.39, "layer_band_gap_with_spin_orbit_eV": 3.28, "layer_ionisation_energy_eV": 4.94, "layer_electron_affinity_eV": 1.12, "layer_magnetic_order": "none", "layer_thickness_between_outermost_nuclei_Å": 4.55, "layer_strain_when_freed_percent": {"least": -2.0, "greatest": -0.3}, "layer_spacing_in_the_crystal_Å": 7.1, "shortest_contact_between_layers_Å": 3.22}, "structure": {"free_layer": {"layer_group_in_its_standard_setting": "pm2_1n", "cell": {"a": 4.251, "b": 5.665, "gamma": 90.0}, "columns": ["element", "x", "y", "height_Å"], "atoms": [["Bi", 0.0, 0.2596, -2.274], ["Bi", 0.5, 0.7596, 2.274], ["Sb", 0.5, 0.8072, -1.409], ["Sb", 0.0, 0.3072, 1.409], ["O", 0.5, 0.1318, -2.205], ["O", 0.0, 0.9069, -1.601], ["O", 0.0, 0.4211, -0.42], ["O", 0.5, 0.9211, 0.42], ["O", 0.5, 0.4069, 1.601], ["O", 0.0, 0.6318, 2.205]], "relaxed_in": "r²SCAN+rVV10"}, "bulk_crystal": {"cell": {"a": 5.78, "b": 14.2, "c": 4.263}, "sites": [["Bi", "4g", 0.237, 0.0923, 0], ["Sb", "4g", 0.1883, 0.3554, 0], ["O", "4g", 0.0896, 0.2257, 0], ["O", "4g", 0.1383, 0.5984, 0], ["O", "4g", 0.4032, 0.8751, 0]], "relaxed_in": "r²SCAN+rVV10", "starting_structure": "a guess, made by putting other elements into another crystal's structure, and relaxing or resizing it with learned potentials"}}, "ground_state": {"method": "r²SCAN+rVV10", "program": "dft", "energy_above_hull_meV_per_atom": 89, "magnetic_order": "none"}, "notes_on_the_results": {"notes": ["Where the edges lie is less sure than the gap, since other valleys may come close.", "In HSE06, by the DFT code, at the same positions and without spin–orbit coupling, the layer's gap is 4.39 eV, direct or nearly so. The crystal's gap in HSE06 is 3.80 eV.", "In the DFT code's r²SCAN+rVV10, the layer's gap is 3.28 eV with spin–orbit coupling and 3.82 eV without.", "The remaining notes are on the crystal's structure and ground state.", "The crystal's relaxation began in space group P2_1/c with 20 atoms in the primitive cell, and ended within 0.03 Å of the higher symmetry of space group Pnnm.", "Learned potentials relaxed some other structures of this formula and put them higher, and DFT didn't calculate them, so one may still be lower."]}, "run_times": {"this_property": ["r²SCAN+rVV10 single point, 4 runs: from 11 s (10 atoms, 24 k-points, cell with vacuum) to 26 s (20 atoms, 48 k-points) on 4 vCPUs (AMD EPYC), summing to 62 s.", "r²SCAN+rVV10 single point, 9 runs (20 atoms, 48 k-points): 8 to 13 s each on 16 vCPUs (AMD EPYC), summing to 90 s.", "r²SCAN+rVV10 relaxation in a fixed cell, 4 runs (10 atoms, 24 k-points, cell with vacuum): from 25 s (5 steps) to 45 s (8 steps) on 4 vCPUs (AMD EPYC), summing to 2.1 min.", "r²SCAN+rVV10 single point with band energies, 6 runs (10 atoms, 24 k-points, cell with vacuum): from 9 s to 14 s (both of those: bands at 44 k-points) on 16 vCPUs (AMD EPYC), summing to 70 s.", "HSE06 single point with band energies, 2 runs (18 k-points): 25 s (20 atoms, bands at 3 k-points) and 45 s (10 atoms, bands at 5 k-points, cell with vacuum) on 16 vCPUs (AMD EPYC).", "r²SCAN+rVV10+SOC single point with band energies, 2 runs (10 atoms, 16 k-points, cell with vacuum): 13 s (with a search for the band edges over many further k-points) and 18 s (bands at 14 k-points) on 16 vCPUs (AMD EPYC).", "Together these used 82 vCPU-minutes."]}}